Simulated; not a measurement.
{"series": "GaN with 6 X on cation sites and 2 cation vacancies, in a cell of 48 formula units, stress-free", "what_changes": "the element X", "about": "These values are gathered from the members' own records, and the series may have further members that aren't given here. A pair of members is compared in the methods that have both. The methods disagree on it if two put it in opposite orders, each by more than any stated margin, and it's otherwise too close to tell if one is within that margin. Signs are counted likewise. A percentage is null where the mean size is within the margin. Agreement between methods doesn't show that they're right.", "quantities": [{"quantity": "the rock salt phase's energy over the wurtzite phase's, in meV per formula unit", "methods_and_checks": ["DFT, from structures that the learned potential PET-MAD proposed. Each semilocal functional has its own relaxations, and any other method is a single point on those of r²SCAN+rVV10. Rock salt's cations are always quasi-random. The nearest checks against measurements follow, for r²SCAN+rVV10. The dopant's share past which rock salt is lower than wurtzite, against where it first appears in films: 33% off on 4 values (mark 25%). This missed our marks. It's 49% against 35 to 40% in AlScN, 37% against 58% in ZnMgO, and 19% against 30% in AlCrN."], "members": [{"member": "Hf", "r²SCAN+rVV10": 577.0, "r²SCAN": 630.2, "PBEsol": 548.2, "LDA": 556.1, "HSE06": 635.2}, {"member": "Zr", "r²SCAN+rVV10": 583.3, "r²SCAN": 635.2, "PBEsol": 549.8, "LDA": 556.3, "HSE06": 640.9}, {"member": "Ti", "r²SCAN+rVV10": 626.8, "r²SCAN": 682.0, "PBEsol": 598.2, "LDA": 602.2, "HSE06": 696.2}, {"member": "Si", "r²SCAN+rVV10": 791.1, "r²SCAN": 841.2, "PBEsol": 735.5, "LDA": 749.5, "HSE06": 838.8}, {"member": "Ge", "r²SCAN+rVV10": 772.2, "r²SCAN": 824.4, "PBEsol": 728.3, "LDA": 742.4, "HSE06": 834.2}], "agreement": {"margin": 2.0, "all methods": {"on_each_member's_sign": {"agree": 5, "disagree": 0}, "on_each_pair's_order": {"agree": 9, "disagree": 0, "too_close_to_tell": 1}}, "r²SCAN against r²SCAN+rVV10": {"on_each_member's_sign": {"agree": 5, "disagree": 0}, "on_each_pair's_order": {"agree": 10, "disagree": 0}, "mean_difference": 52.5, "mean_absolute_difference_as_percent_of_the_mean_size": 7.8, "mean_absolute_difference_in_changes_between_members_as_percent_of_their_mean_size": 1.9}, "PBEsol against r²SCAN+rVV10": {"on_each_member's_sign": {"agree": 5, "disagree": 0}, "on_each_pair's_order": {"agree": 9, "disagree": 0, "too_close_to_tell": 1}, "mean_difference": -38.1, "mean_absolute_difference_as_percent_of_the_mean_size": 5.7, "mean_absolute_difference_in_changes_between_members_as_percent_of_their_mean_size": 11.2}, "LDA against r²SCAN+rVV10": {"on_each_member's_sign": {"agree": 5, "disagree": 0}, "on_each_pair's_order": {"agree": 9, "disagree": 0, "too_close_to_tell": 1}, "mean_difference": -28.8, "mean_absolute_difference_as_percent_of_the_mean_size": 4.3, "mean_absolute_difference_in_changes_between_members_as_percent_of_their_mean_size": 7.6}, "HSE06 against r²SCAN+rVV10": {"on_each_member's_sign": {"agree": 5, "disagree": 0}, "on_each_pair's_order": {"agree": 10, "disagree": 0}, "mean_difference": 59.0, "mean_absolute_difference_as_percent_of_the_mean_size": 8.8, "mean_absolute_difference_in_changes_between_members_as_percent_of_their_mean_size": 7.7}}}, {"quantity": "the wurtzite phase's gap, in eV", "methods_and_checks": ["DFT, from structures that the learned potential PET-MAD proposed. Each semilocal functional has its own relaxations, and any other method is a single point on those of r²SCAN+rVV10. The gap counts a defect's level. The nearest checks against measurements follow. The HSE06 gap, against AlScN, AlBN, AlYN and ZnMgO films: 12% off on 13 values (mark 10%); the changes are 39% off; 7 of 8 go the right way. This missed our marks."], "members": [{"member": "Hf", "r²SCAN+rVV10": 1.94, "r²SCAN": 1.92, "PBEsol": 1.48, "LDA": 1.68, "HSE06": 2.82}, {"member": "Zr", "r²SCAN+rVV10": 1.98, "r²SCAN": 1.95, "PBEsol": 1.51, "LDA": 1.71, "HSE06": 2.85}, {"member": "Ti", "r²SCAN+rVV10": 1.91, "r²SCAN": 1.9, "PBEsol": 1.47, "LDA": 1.66, "HSE06": 2.79}, {"member": "Si", "r²SCAN+rVV10": 1.63, "r²SCAN": 1.62, "PBEsol": 1.17, "LDA": 1.37, "HSE06": 2.56}, {"member": "Ge", "r²SCAN+rVV10": 1.24, "r²SCAN": 1.23, "PBEsol": 0.79, "LDA": 0.99, "HSE06": 2.17}], "agreement": {"margin": 0.03, "all methods": {"on_each_member's_sign": {"agree": 5, "disagree": 0}, "on_each_pair's_order": {"agree": 8, "disagree": 0, "too_close_to_tell": 2}}, "r²SCAN against r²SCAN+rVV10": {"on_each_member's_sign": {"agree": 5, "disagree": 0}, "on_each_pair's_order": {"agree": 8, "disagree": 0, "too_close_to_tell": 2}, "mean_difference": -0.016, "mean_absolute_difference_as_percent_of_the_mean_size": 0.9, "mean_absolute_difference_in_changes_between_members_as_percent_of_their_mean_size": 2.8}, "PBEsol against r²SCAN+rVV10": {"on_each_member's_sign": {"agree": 5, "disagree": 0}, "on_each_pair's_order": {"agree": 8, "disagree": 0, "too_close_to_tell": 2}, "mean_difference": -0.456, "mean_absolute_difference_as_percent_of_the_mean_size": 26.2, "mean_absolute_difference_in_changes_between_members_as_percent_of_their_mean_size": 3.9}, "LDA against r²SCAN+rVV10": {"on_each_member's_sign": {"agree": 5, "disagree": 0}, "on_each_pair's_order": {"agree": 8, "disagree": 0, "too_close_to_tell": 2}, "mean_difference": -0.258, "mean_absolute_difference_as_percent_of_the_mean_size": 14.8, "mean_absolute_difference_in_changes_between_members_as_percent_of_their_mean_size": 2.8}, "HSE06 against r²SCAN+rVV10": {"on_each_member's_sign": {"agree": 5, "disagree": 0}, "on_each_pair's_order": {"agree": 8, "disagree": 0, "too_close_to_tell": 2}, "mean_difference": 0.898, "mean_absolute_difference_as_percent_of_the_mean_size": 51.6, "mean_absolute_difference_in_changes_between_members_as_percent_of_their_mean_size": 9.5}}}, {"quantity": "the barrier to uniform reversal by the layered hexagonal structure, in meV per formula unit", "methods_and_checks": ["DFT, from structures that the learned potential PET-MAD proposed. Each semilocal functional has its own relaxations, and any other method is a single point on those of r²SCAN+rVV10. A barrier is its top over the starting state, so it leaves out the larger climb from any lower structure on the way. Barriers have no measured values. The nearest checks against measurements follow, for r²SCAN+rVV10. The steepest slope of a uniform reversal's energy against its polarisation, in stress-free cells, against alloy films' coercive fields: 4.0 times as large on 9 values (mark 50%). This missed our marks. In clamped AlScN it's 6 times. Films switch by nuclei and moving walls. That slope's relative changes, against those of coercive fields: the changes are 39% off; 12 of 14 go the right way. This met our marks."], "members": [{"member": "Hf", "r²SCAN+rVV10": 308.5, "r²SCAN": 315.1, "PBEsol": 290.7, "LDA": 301.4, "HSE06": 309.9}, {"member": "Zr", "r²SCAN+rVV10": 313.3, "r²SCAN": 319.5, "PBEsol": 293.3, "LDA": 304.3, "HSE06": 313.1}, {"member": "Ti", "r²SCAN+rVV10": 334.6, "r²SCAN": 343.9, "PBEsol": 316.3, "LDA": 324.4, "HSE06": 343.5}, {"member": "Si", "r²SCAN+rVV10": 434.5, "r²SCAN": 439.0, "PBEsol": 409.1, "LDA": 422.9, "HSE06": 434.2}, {"member": "Ge", "r²SCAN+rVV10": 424.0, "r²SCAN": 429.8, "PBEsol": 401.4, "LDA": 415.3, "HSE06": 425.5}], "agreement": {"margin": 2.0, "all methods": {"on_each_member's_sign": {"agree": 5, "disagree": 0}, "on_each_pair's_order": {"agree": 10, "disagree": 0}}, "r²SCAN against r²SCAN+rVV10": {"on_each_member's_sign": {"agree": 5, "disagree": 0}, "on_each_pair's_order": {"agree": 10, "disagree": 0}, "mean_difference": 6.48, "mean_absolute_difference_as_percent_of_the_mean_size": 1.8, "mean_absolute_difference_in_changes_between_members_as_percent_of_their_mean_size": 2.9}, "PBEsol against r²SCAN+rVV10": {"on_each_member's_sign": {"agree": 5, "disagree": 0}, "on_each_pair's_order": {"agree": 10, "disagree": 0}, "mean_difference": -20.8, "mean_absolute_difference_as_percent_of_the_mean_size": 5.7, "mean_absolute_difference_in_changes_between_members_as_percent_of_their_mean_size": 5.4}, "LDA against r²SCAN+rVV10": {"on_each_member's_sign": {"agree": 5, "disagree": 0}, "on_each_pair's_order": {"agree": 10, "disagree": 0}, "mean_difference": -9.32, "mean_absolute_difference_as_percent_of_the_mean_size": 2.6, "mean_absolute_difference_in_changes_between_members_as_percent_of_their_mean_size": 2.9}, "HSE06 against r²SCAN+rVV10": {"on_each_member's_sign": {"agree": 5, "disagree": 0}, "on_each_pair's_order": {"agree": 10, "disagree": 0}, "mean_difference": 2.26, "mean_absolute_difference_as_percent_of_the_mean_size": 0.7, "mean_absolute_difference_in_changes_between_members_as_percent_of_their_mean_size": 5.5}}}, {"quantity": "the barrier on the lowest free path found, in meV per formula unit", "methods_and_checks": ["DFT, from structures that the learned potential PET-MAD proposed. Each semilocal functional has its own relaxations, and any other method is a single point on those of r²SCAN+rVV10. A barrier is its top over the starting state, so it leaves out the larger climb from any lower structure on the way. On a free path the rows of atoms needn't reverse in step, so its barrier depends on the cell's size. The main method is r²SCAN+rVV10. The other methods have only the saddle that is highest in the main one. Barriers have no measured values. The nearest checks against measurements follow, for r²SCAN+rVV10. The steepest slope of a uniform reversal's energy against its polarisation, in stress-free cells, against alloy films' coercive fields: 4.0 times as large on 9 values (mark 50%). This missed our marks. In clamped AlScN it's 6 times. Films switch by nuclei and moving walls. That slope's relative changes, against those of coercive fields: the changes are 39% off; 12 of 14 go the right way. This met our marks."], "members": [{"member": "Hf", "r²SCAN+rVV10": 87.6, "r²SCAN": 83.0, "PBEsol": 82.3, "LDA": 87.8, "HSE06": 80.4}, {"member": "Zr", "r²SCAN+rVV10": 86.9, "r²SCAN": 82.4, "PBEsol": 82.0, "LDA": 87.4, "HSE06": 80.3}, {"member": "Ti", "r²SCAN+rVV10": 106.2, "r²SCAN": 102.0, "PBEsol": 100.2, "LDA": 106.6, "HSE06": 99.5}, {"member": "Si", "r²SCAN+rVV10": 100.3, "r²SCAN": 96.8, "PBEsol": 93.8, "LDA": 99.1, "HSE06": 95.2}, {"member": "Ge", "r²SCAN+rVV10": 107.9, "r²SCAN": 102.6, "PBEsol": 100.3, "LDA": 107.2, "HSE06": 99.4}], "agreement": {"margin": 2.0, "all methods": {"on_each_member's_sign": {"agree": 5, "disagree": 0}, "on_each_pair's_order": {"agree": 8, "disagree": 0, "too_close_to_tell": 2}}, "r²SCAN against r²SCAN+rVV10": {"on_each_member's_sign": {"agree": 5, "disagree": 0}, "on_each_pair's_order": {"agree": 8, "disagree": 0, "too_close_to_tell": 2}, "mean_difference": -4.42, "mean_absolute_difference_as_percent_of_the_mean_size": 4.5, "mean_absolute_difference_in_changes_between_members_as_percent_of_their_mean_size": 6.6}, "PBEsol against r²SCAN+rVV10": {"on_each_member's_sign": {"agree": 5, "disagree": 0}, "on_each_pair's_order": {"agree": 8, "disagree": 0, "too_close_to_tell": 2}, "mean_difference": -6.06, "mean_absolute_difference_as_percent_of_the_mean_size": 6.2, "mean_absolute_difference_in_changes_between_members_as_percent_of_their_mean_size": 10.9}, "LDA against r²SCAN+rVV10": {"on_each_member's_sign": {"agree": 5, "disagree": 0}, "on_each_pair's_order": {"agree": 8, "disagree": 0, "too_close_to_tell": 2}, "mean_difference": -0.16, "mean_absolute_difference_as_percent_of_the_mean_size": 0.6, "mean_absolute_difference_in_changes_between_members_as_percent_of_their_mean_size": 7.4}, "HSE06 against r²SCAN+rVV10": {"on_each_member's_sign": {"agree": 5, "disagree": 0}, "on_each_pair's_order": {"agree": 8, "disagree": 0, "too_close_to_tell": 2}, "mean_difference": -6.82, "mean_absolute_difference_as_percent_of_the_mean_size": 7.0, "mean_absolute_difference_in_changes_between_members_as_percent_of_their_mean_size": 12.2}}}, {"quantity": "the polarisation that reverses by the layered hexagonal structure, in μC/cm²", "methods_and_checks": ["DFT, from structures that the learned potential PET-MAD proposed. Each semilocal functional has its own relaxations, and any other method is a single point on those of r²SCAN+rVV10. The nearest checks against measurements follow, for r²SCAN+rVV10. The polarisation, against the remanent one of AlScN, AlBN, AlYN, AlGdN, GaScN and ZnMgO films: 7% off on 15 values (mark 10%); the changes are 37% off; 6 of 6 go the right way. This met our marks."], "members": [{"member": "Hf", "r²SCAN+rVV10": 121.4, "r²SCAN": 121.1, "PBEsol": 121.1, "LDA": 123.4}, {"member": "Zr", "r²SCAN+rVV10": 120.5, "r²SCAN": 120.3, "PBEsol": 120.3, "LDA": 122.4}, {"member": "Ti", "r²SCAN+rVV10": 131.6, "r²SCAN": 131.1, "PBEsol": 131.4, "LDA": 133.9}, {"member": "Si", "r²SCAN+rVV10": 137.0, "r²SCAN": 136.3, "PBEsol": 136.5, "LDA": 139.2}, {"member": "Ge", "r²SCAN+rVV10": 134.8, "r²SCAN": 134.1, "PBEsol": 134.3, "LDA": 137.0}], "agreement": {"margin": 0.3, "all methods": {"on_each_member's_sign": {"agree": 5, "disagree": 0}, "on_each_pair's_order": {"agree": 10, "disagree": 0}}, "r²SCAN against r²SCAN+rVV10": {"on_each_member's_sign": {"agree": 5, "disagree": 0}, "on_each_pair's_order": {"agree": 10, "disagree": 0}, "mean_difference": -0.48, "mean_absolute_difference_as_percent_of_the_mean_size": 0.4, "mean_absolute_difference_in_changes_between_members_as_percent_of_their_mean_size": 3.0}, "PBEsol against r²SCAN+rVV10": {"on_each_member's_sign": {"agree": 5, "disagree": 0}, "on_each_pair's_order": {"agree": 10, "disagree": 0}, "mean_difference": -0.34, "mean_absolute_difference_as_percent_of_the_mean_size": 0.3, "mean_absolute_difference_in_changes_between_members_as_percent_of_their_mean_size": 1.9}, "LDA against r²SCAN+rVV10": {"on_each_member's_sign": {"agree": 5, "disagree": 0}, "on_each_pair's_order": {"agree": 10, "disagree": 0}, "mean_difference": 2.12, "mean_absolute_difference_as_percent_of_the_mean_size": 1.6, "mean_absolute_difference_in_changes_between_members_as_percent_of_their_mean_size": 2.2}}}]}